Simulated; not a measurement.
{"material": "amorphous Ti₀.₈Ga₀.₂O₁.₉ on InGaAs₂", "family": "amorphous insulators on silicon, germanium and other cubic channels", "design": {"channel": "InGaAs2", "host": "Ti", "guest": "Ga", "share": 0.2, "nitrogen": 0}, "what": "one periodic stack of amorphous Ti₀.₈Ga₀.₂O₁.₉ and InGaAs₂(001), with two interfaces", "formula": "Ga34In24Ti40As40O107", "method": "A stack is periodic, with two abrupt interfaces on InGaAs₂(001), and has no native oxide, interlayer, hydrogen or fixed charge. Both of the channel's faces end in Ga and In. The insulator has just enough extra anions to take the electrons of the faces' cut bonds. The channel is an unstrained, ordered cell of eight atoms, and not a random alloy. The insulator was melted and quenched between the faces by the learned potential PET-MAD, with every mass set to 25 u, under restraints that keep the channel whole, its back bonds free of anions, the anions apart and the film unpolarised. Then r²SCAN relaxed it for up to about eight steps at one k-point, with the channel's inner planes held, and lined up the two sides by the potentials at their atoms. The insulator's edges are medians over 6 cells of the glass alone, which PET-MAD quenched and r²SCAN relaxed. They are from PBE0 with 1/ε∞ of exact exchange, in one snapshot of PET-MAD's zero-point and 300 K vibrations. The channel's edges are HSE06's at r²SCAN's lattice, with the valence edge raised as spin–orbit coupling raises r²SCAN's. The code is our DFT code, but for the channel's lattice and spin–orbit shift and the glass's ε∞, which are VASP's.", "check_against_measurements": {"summary": "This method failed its check, against internal photoemission from one group on 12 channels and photoemission from seven groups on silicon. Between channels, a change in the insulator's conduction edge over the channel's valence edge was 0.68 eV off (root mean square), where 0.5 was allowed and predicting no change gives 0.70. A change of insulator was 0.69 eV off for electrons, against 0.64, and 0.87 for holes, against 0.92. Without silica, both were about twice as far off as predicting no change. Against internal photoemission, the conduction edges of insulators other than silica lay 0.5 eV too low on silicon, on average, and 0.5 eV too high on germanium. Barriers for holes were 0.7 eV too high on average, and Al₂O₃'s and HfO₂'s on silicon 0.9 to 2.3 eV too high. Nine of the alloy channels weren't compared, SiGe among them. The channel's gap, which the barrier for electrons subtracts, is unchecked, as are the density, the permittivity and the bonds.", "properties": {}}, "caveats": ["The potential feels no long-range field, and it sets where the ions near the interface end up, and so the interface's dipole. Melting eight pairs again in r²SCAN moved their mean barriers by up to 0.7 eV, and the standard errors leave that out.", "A stack has a gap if r²SCAN gives it over 0.3 eV at its one k-point. The others are averaged in, and the mean is unsound if they are the majority.", "By our own rule, a cell is partly crystallised if its cations' strongest Bragg peak is over half a perfect crystal's. Glassy ones have 0.15 to 0.4 of it, and some lie between.", "The hybrid's gaps of these glasses can miss those of real films by about 2 eV either way. Silica's is 9.9 eV against a measured 8.9 (Afanas'ev and Stesmans, 2000)."], "this_stack": {"electron_barrier_ev": 1.947, "hole_barrier_ev": 2.366, "r2scan_gap_at_one_k_point_ev": 1.545}, "mean_of_all_stacks": {"electron_barrier_ev": 1.596, "hole_barrier_ev": 2.717, "percent_with_a_gap": 100.0}, "partly_crystallised": false, "strongest_bragg_peak_of_the_cations": 0.164, "mean_atom_of_the_channel_faces": {"bonds_to_insulator_anions": 2.25, "bonds_to_insulator_cations": 0.312, "bonds_along_the_face": 0.0, "share_with_under_four_bonds": 0.062}, "largest_force_left_ev_angstrom": 0.082, "quench_ps": 13.8, "structure_from_learned_potential": {"lattice_angstrom": [[11.782, 0.0, 0.0], [0.0, 11.782, 0.0], [0.0, 0.0, 32.526]], "sites_fractional": [["Ga", 0.0313, 0.9662, 0.4588], ["In", 0.2263, 0.2493, 0.445], ["Ga", 0.9812, 0.4969, 0.4505], ["In", 0.2699, 0.7872, 0.4507], ["Ga", 0.4803, 0.015, 0.4486], ["In", 0.7875, 0.2575, 0.4492], ["Ga", 0.4871, 0.4912, 0.4545], ["In", 0.7814, 0.8073, 0.4551], ["As", 0.0998, 0.3811, 0.4032], ["As", 0.3816, 0.1431, 0.4022], ["As", 0.1139, 0.8614, 0.4017], ["As", 0.399, 0.6394, 0.4089], ["As", 0.6122, 0.3651, 0.4108], ["As", 0.9022, 0.1106, 0.4097], ["As", 0.6146, 0.8906, 0.4092], ["As", 0.8787, 0.6429, 0.4105], ["Ga", 0.9969, 0.245, 0.3607], ["In", 0.2498, 0.0021, 0.3621], ["Ga", 0.9947, 0.7437, 0.3596], ["In", 0.2569, 0.5087, 0.3648], ["Ga", 0.5047, 0.2553, 0.3599], ["In", 0.7527, 0.0078, 0.3626], ["Ga", 0.5078, 0.7563, 0.3617], ["In", 0.7453, 0.5011, 0.3656], ["As", 0.1151, 0.125, 0.3169], ["As", 0.385, 0.375, 0.3169], ["As", 0.1151, 0.625, 0.3169], ["As", 0.385, 0.875, 0.3169], ["As", 0.6151, 0.125, 0.3169], ["As", 0.885, 0.375, 0.3169], ["As", 0.6151, 0.625, 0.3169], ["As", 0.885, 0.875, 0.3169], ["Ga", 0.0, 0.0, 0.2717], ["In", 0.25, 0.25, 0.2717], ["Ga", 0.0, 0.5, 0.2717], ["In", 0.25, 0.75, 0.2717], ["Ga", 0.5, 0.0, 0.2717], ["In", 0.75, 0.25, 0.2717], ["Ga", 0.5, 0.5, 0.2717], ["In", 0.75, 0.75, 0.2717], ["As", 0.1151, 0.375, 0.2264], ["As", 0.385, 0.125, 0.2264], ["As", 0.1151, 0.875, 0.2264], ["As", 0.385, 0.625, 0.2264], ["As", 0.6151, 0.375, 0.2264], ["As", 0.885, 0.125, 0.2264], ["As", 0.6151, 0.875, 0.2264], ["As", 0.885, 0.625, 0.2264], ["Ga", 0.0, 0.25, 0.1811], ["In", 0.25, 0.0, 0.1811], ["Ga", 0.0, 0.75, 0.1811], ["In", 0.25, 0.5, 0.1811], ["Ga", 0.5, 0.25, 0.1811], ["In", 0.75, 0.0, 0.1811], ["Ga", 0.5, 0.75, 0.1811], ["In", 0.75, 0.5, 0.1811], ["As", 0.1151, 0.125, 0.1358], ["As", 0.385, 0.375, 0.1358], ["As", 0.1151, 0.625, 0.1358], ["As", 0.385, 0.875, 0.1358], ["As", 0.6151, 0.125, 0.1358], ["As", 0.885, 0.375, 0.1358], ["As", 0.6151, 0.625, 0.1358], ["As", 0.885, 0.875, 0.1358], ["Ga", 0.0039, 0.9975, 0.0912], ["In", 0.25, 0.2481, 0.0885], ["Ga", 0.0008, 0.4986, 0.0921], ["In", 0.2521, 0.7471, 0.0897], ["Ga", 0.4922, 0.0091, 0.0915], ["In", 0.746, 0.257, 0.0883], ["Ga", 0.4988, 0.4999, 0.0888], ["In", 0.7564, 0.7441, 0.0922], ["As", 0.1243, 0.3874, 0.0434], ["As", 0.3824, 0.1279, 0.0407], ["As", 0.1097, 0.8689, 0.0465], ["As", 0.3876, 0.6234, 0.0422], ["As", 0.6098, 0.3786, 0.0378], ["As", 0.8875, 0.1262, 0.0442], ["As", 0.6167, 0.8804, 0.0549], ["As", 0.8735, 0.6035, 0.0489], ["Ga", 0.989, 0.2738, 0.0066], ["In", 0.2705, 0.9643, 0.0041], ["Ga", 0.9946, 0.7247, 0.0075], ["In", 0.2619, 0.5027, 0.9905], ["Ga", 0.4954, 0.256, 0.99], ["In", 0.7289, 0.0121, 0.0069], ["Ga", 0.5114, 0.7624, 0.0065], ["In", 0.7134, 0.5311, 0.9917], ["O", 0.3994, 0.5658, 0.5416], ["O", 0.6278, 0.3917, 0.5598], ["O", 0.4742, 0.2058, 0.5808], ["O", 0.3378, 0.4545, 0.4708], ["Ga", 0.7216, 0.0358, 0.5998], ["Ti", 0.2711, 0.7594, 0.8254], ["O", 0.1206, 0.0537, 0.8834], ["O", 0.0777, 0.7861, 0.7359], ["Ga", 0.0993, 0.6097, 0.926], ["O", 0.5284, 0.0872, 0.4957], ["O", 0.8586, 0.4098, 0.8638], ["O", 0.9459, 0.3049, 0.9562], ["O", 0.1801, 0.626, 0.5686], ["O", 0.4101, 0.8622, 0.9825], ["O", 0.9538, 0.371, 0.7791], ["Ti", 0.8719, 0.4854, 0.8126], ["O", 0.2436, 0.5396, 0.9256], ["O", 0.1746, 0.5718, 0.7252], ["Ti", 0.3696, 0.8564, 0.9235], ["O", 0.5973, 0.5056, 0.4969], ["O", 0.278, 0.1942, 0.9259], ["O", 0.2315, 0.2625, 0.6002], ["Ti", 0.8418, 0.5546, 0.9012], ["Ti", 0.698, 0.1623, 0.8362], ["O", 0.5943, 0.9818, 0.5715], ["Ti", 0.3498, 0.594, 0.7378], ["O", 0.2539, 0.4954, 0.6357], ["Ti", 0.7339, 0.4247, 0.5137], ["O", 0.7938, 0.7365, 0.898], ["O", 0.1421, 0.9032, 0.4981], ["Ti", 0.1601, 0.4877, 0.5926], ["O", 0.1344, 0.0917, 0.46], ["O", 0.9931, 0.138, 0.7516], ["O", 0.3196, 0.1901, 0.6822], ["O", 0.0007, 0.0273, 0.8137], ["O", 0.2683, 0.8475, 0.8744], ["O", 0.903, 0.2714, 0.6054], ["O", 0.3329, 0.0524, 0.6226], ["O", 0.4991, 0.4776, 0.6129], ["O", 0.3495, 0.6418, 0.8436], ["O", 0.7744, 0.8605, 0.5759], ["O", 0.8193, 0.518, 0.5416], ["Ti", 0.7241, 0.0592, 0.7004], ["O", 0.9282, 0.8088, 0.8124], ["Ti", 0.3913, 0.5611, 0.6442], ["O", 0.334, 0.2843, 0.8587], ["O", 0.024, 0.2585, 0.5301], ["O", 0.7912, 0.9823, 0.7416], ["O", 0.8438, 0.4263, 0.4669], ["O", 0.4815, 0.2901, 0.6524], ["O", 0.5738, 0.1075, 0.8103], ["O", 0.6694, 0.109, 0.8901], ["Ti", 0.8104, 0.2793, 0.6476], ["O", 0.1457, 0.0826, 0.5527], ["O", 0.6911, 0.1934, 0.6159], ["Ga", 0.0755, 0.674, 0.6967], ["O", 0.4704, 0.9684, 0.91], ["O", 0.1052, 0.6392, 0.9816], ["O", 0.3052, 0.9016, 0.6902], ["Ga", 0.3717, 0.5888, 0.8952], ["O", 0.8008, 0.0326, 0.834], ["O", 0.5263, 0.2663, 0.9298], ["O", 0.8714, 0.3815, 0.6896], ["O", 0.4246, 0.7147, 0.9216], ["O", 0.1368, 0.6965, 0.821], ["O", 0.7257, 0.9861, 0.6528], ["Ti", 0.2875, 0.892, 0.7463], ["Ti", 0.8928, 0.5876, 0.5841], ["O", 0.9354, 0.6061, 0.6978], ["O", 0.2749, 0.694, 0.5036], ["Ti", 0.9042, 0.903, 0.5524], ["O", 0.3741, 0.3652, 0.973], ["O", 0.1002, 0.3027, 0.8826], ["O", 0.85, 0.0597, 0.5636], ["Ti", 0.1689, 0.2464, 0.5461], ["Ti", 0.0965, 0.7573, 0.5915], ["O", 0.6429, 0.3097, 0.8519], ["O", 0.1936, 0.0375, 0.7323], ["O", 0.4592, 0.458, 0.895], ["Ti", 0.8172, 0.5313, 0.6793], ["O", 0.3427, 0.0127, 0.5454], ["Ti", 0.2474, 0.0405, 0.6782], ["Ti", 0.6251, 0.8101, 0.5533], ["Ti", 0.3464, 0.7247, 0.5578], ["O", 0.1052, 0.5369, 0.4816], ["O", 0.2377, 0.8354, 0.5818], ["O", 0.5716, 0.3562, 0.73], ["O", 0.4636, 0.8081, 0.5443], ["O", 0.4813, 0.5559, 0.7649], ["O", 0.3441, 0.9466, 0.4653], ["O", 0.6912, 0.5623, 0.7101], ["Ga", 0.9441, 0.0489, 0.8674], ["O", 0.268, 0.2094, 0.5053], ["O", 0.0088, 0.4964, 0.6009], ["O", 0.7877, 0.1967, 0.786], ["Ti", 0.7675, 0.7729, 0.9518], ["Ti", 0.203, 0.9898, 0.5922], ["O", 0.7052, 0.4658, 0.9218], ["O", 0.0778, 0.3388, 0.719], ["O", 0.2204, 0.4156, 0.7857], ["Ti", 0.201, 0.1865, 0.8789], ["Ti", 0.4915, 0.1013, 0.7644], ["O", 0.0928, 0.7187, 0.6433], ["O", 0.8327, 0.6141, 0.9559], ["Ti", 0.0991, 0.4552, 0.7562], ["O", 0.3194, 0.7418, 0.7661], ["O", 0.9887, 0.5706, 0.7793], ["Ti", 0.6175, 0.4906, 0.7512], ["O", 0.1342, 0.0174, 0.642], ["Ti", 0.5963, 0.0405, 0.9292], ["O", 0.7334, 0.4868, 0.7904], ["Ti", 0.5965, 0.3769, 0.8973], ["Ti", 0.2434, 0.5339, 0.5055], ["Ti", 0.5926, 0.3236, 0.6113], ["O", 0.2217, 0.9077, 0.9459], ["O", 0.8069, 0.5998, 0.6279], ["O", 0.0363, 0.9077, 0.5827], ["O", 0.3664, 0.4404, 0.7059], ["O", 0.2027, 0.4143, 0.5443], ["Ti", 0.1289, 0.0581, 0.7845], ["O", 0.8793, 0.6116, 0.8484], ["Ti", 0.8635, 0.0634, 0.7822], ["Ga", 0.3722, 0.3201, 0.9163], ["O", 0.8843, 0.8189, 0.983], ["Ga", 0.3001, 0.2923, 0.8038], ["O", 0.5957, 0.1178, 0.9806], ["O", 0.6748, 0.7951, 0.504], ["O", 0.6388, 0.6987, 0.9803], ["O", 0.9057, 0.9076, 0.4916], ["Ga", 0.9243, 0.7756, 0.8678], ["O", 0.3969, 0.2339, 0.763], ["O", 0.7024, 0.3941, 0.6412], ["O", 0.9593, 0.9159, 0.8945], ["Ti", 0.2328, 0.024, 0.5006], ["O", 0.827, 0.1774, 0.6929], ["O", 0.7763, 0.2666, 0.5165], ["O", 0.9863, 0.5054, 0.9133], ["O", 0.387, 0.6779, 0.6109], ["Ga", 0.8902, 0.2126, 0.5532], ["O", 0.2022, 0.9178, 0.7961], ["O", 0.6951, 0.9248, 0.9496], ["Ti", 0.4827, 0.0744, 0.5481], ["Ti", 0.0251, 0.7252, 0.7842], ["O", 0.9003, 0.1895, 0.8831], ["O", 0.4115, 0.9716, 0.763], ["Ti", 0.9433, 0.2781, 0.7334], ["O", 0.6201, 0.6598, 0.5704], ["O", 0.2019, 0.1678, 0.8129], ["Ti", 0.5405, 0.534, 0.5594], ["Ti", 0.3581, 0.2069, 0.6249], ["O", 0.955, 0.7214, 0.5641], ["O", 0.5791, 0.1046, 0.7191], ["Ti", 0.4333, 0.3095, 0.7084], ["Ga", 0.1235, 0.8966, 0.901], ["O", 0.0625, 0.7385, 0.8979], ["Ti", 0.9579, 0.3224, 0.8999], ["O", 0.3991, 0.6519, 0.692]]}, "structure_after_r2scan": {"lattice_angstrom": [[11.782, 0.0, 0.0], [0.0, 11.782, 0.0], [0.0, 0.0, 32.526]], "sites_fractional": [["Ga", 0.038, 0.9615, 0.4606], ["In", 0.231, 0.249, 0.4472], ["Ga", 0.9872, 0.4926, 0.4511], ["In", 0.2755, 0.7853, 0.4513], ["Ga", 0.4853, 0.0145, 0.4489], ["In", 0.7892, 0.2546, 0.4501], ["Ga", 0.4916, 0.486, 0.4553], ["In", 0.7892, 0.8068, 0.4546], ["As", 0.104, 0.3779, 0.4037], ["As", 0.3834, 0.1425, 0.403], ["As", 0.1181, 0.8599, 0.4024], ["As", 0.4028, 0.6366, 0.4096], ["As", 0.6152, 0.3617, 0.4111], ["As", 0.9051, 0.1099, 0.4102], ["As", 0.6178, 0.8872, 0.4099], ["As", 0.8841, 0.6406, 0.4111], ["Ga", 0.997, 0.2448, 0.361], ["In", 0.2506, 0.0028, 0.3626], ["Ga", 0.9963, 0.7447, 0.3599], ["In", 0.2578, 0.509, 0.3653], ["Ga", 0.5049, 0.2547, 0.3599], ["In", 0.7534, 0.008, 0.3632], ["Ga", 0.5087, 0.7558, 0.362], ["In", 0.747, 0.5017, 0.3663], ["As", 0.1151, 0.125, 0.3169], ["As", 0.385, 0.375, 0.3169], ["As", 0.1151, 0.625, 0.3169], ["As", 0.385, 0.875, 0.3169], ["As", 0.6151, 0.125, 0.3169], ["As", 0.885, 0.375, 0.3169], ["As", 0.6151, 0.625, 0.3169], ["As", 0.885, 0.875, 0.3169], ["Ga", 0.0, 0.0, 0.2717], ["In", 0.25, 0.25, 0.2717], ["Ga", 0.0, 0.5, 0.2717], ["In", 0.25, 0.75, 0.2717], ["Ga", 0.5, 0.0, 0.2717], ["In", 0.75, 0.25, 0.2717], ["Ga", 0.5, 0.5, 0.2717], ["In", 0.75, 0.75, 0.2717], ["As", 0.1151, 0.375, 0.2264], ["As", 0.385, 0.125, 0.2264], ["As", 0.1151, 0.875, 0.2264], ["As", 0.385, 0.625, 0.2264], ["As", 0.6151, 0.375, 0.2264], ["As", 0.885, 0.125, 0.2264], ["As", 0.6151, 0.875, 0.2264], ["As", 0.885, 0.625, 0.2264], ["Ga", 0.0, 0.25, 0.1811], ["In", 0.25, 0.0, 0.1811], ["Ga", 0.0, 0.75, 0.1811], ["In", 0.25, 0.5, 0.1811], ["Ga", 0.5, 0.25, 0.1811], ["In", 0.75, 0.0, 0.1811], ["Ga", 0.5, 0.75, 0.1811], ["In", 0.75, 0.5, 0.1811], ["As", 0.1151, 0.125, 0.1358], ["As", 0.385, 0.375, 0.1358], ["As", 0.1151, 0.625, 0.1358], ["As", 0.385, 0.875, 0.1358], ["As", 0.6151, 0.125, 0.1358], ["As", 0.885, 0.375, 0.1358], ["As", 0.6151, 0.625, 0.1358], ["As", 0.885, 0.875, 0.1358], ["Ga", 0.0059, 0.9951, 0.0916], ["In", 0.2508, 0.2468, 0.0882], ["Ga", 0.0019, 0.4966, 0.0919], ["In", 0.2528, 0.7455, 0.0897], ["Ga", 0.4941, 0.0063, 0.0912], ["In", 0.7486, 0.253, 0.0885], ["Ga", 0.5008, 0.4964, 0.0889], ["In", 0.7581, 0.7419, 0.0927], ["As", 0.123, 0.3838, 0.0423], ["As", 0.3825, 0.1219, 0.0407], ["As", 0.1089, 0.8659, 0.0462], ["As", 0.3884, 0.6187, 0.0427], ["As", 0.6101, 0.3708, 0.0387], ["As", 0.8881, 0.1191, 0.0444], ["As", 0.616, 0.8742, 0.0549], ["As", 0.8731, 0.6002, 0.0492], ["Ga", 0.9892, 0.2645, 0.0065], ["In", 0.2714, 0.9579, 0.0033], ["Ga", 0.9945, 0.7205, 0.0075], ["In", 0.2657, 0.4947, 0.9913], ["Ga", 0.4956, 0.2466, 0.991], ["In", 0.7334, 0.0001, 0.0069], ["Ga", 0.513, 0.755, 0.0062], ["In", 0.7148, 0.5222, 0.993], ["O", 0.4044, 0.5605, 0.5435], ["O", 0.6417, 0.3906, 0.5615], ["O", 0.4914, 0.2089, 0.5819], ["O", 0.3431, 0.4465, 0.4726], ["Ga", 0.7281, 0.028, 0.6006], ["Ti", 0.269, 0.7515, 0.8243], ["O", 0.1218, 0.0441, 0.8841], ["O", 0.0554, 0.7752, 0.7346], ["Ga", 0.1, 0.5984, 0.928], ["O", 0.539, 0.0907, 0.4946], ["O", 0.8635, 0.4003, 0.8664], ["O", 0.942, 0.2785, 0.9551], ["O", 0.1849, 0.6275, 0.5692], ["O", 0.4096, 0.8534, 0.9822], ["O", 0.969, 0.3578, 0.7852], ["Ti", 0.882, 0.4725, 0.8138], ["O", 0.2445, 0.5299, 0.9267], ["O", 0.1832, 0.5669, 0.7285], ["Ti", 0.3683, 0.8448, 0.9232], ["O", 0.6028, 0.4989, 0.4979], ["O", 0.2852, 0.1795, 0.9269], ["O", 0.25, 0.2436, 0.6025], ["Ti", 0.8489, 0.5432, 0.9031], ["Ti", 0.7298, 0.1546, 0.8465], ["O", 0.6022, 0.9805, 0.5702], ["Ti", 0.3584, 0.5812, 0.7398], ["O", 0.2697, 0.4913, 0.6359], ["Ti", 0.744, 0.4213, 0.5149], ["O", 0.7951, 0.723, 0.8983], ["O", 0.151, 0.8976, 0.4987], ["Ti", 0.1672, 0.4933, 0.5945], ["O", 0.1394, 0.0886, 0.4626], ["O", 0.0169, 0.1192, 0.7488], ["O", 0.3447, 0.1782, 0.6844], ["O", 0.0195, 0.0027, 0.8108], ["O", 0.2668, 0.8345, 0.875], ["O", 0.9168, 0.2601, 0.6071], ["O", 0.3693, 0.0444, 0.624], ["O", 0.5151, 0.4788, 0.613], ["O", 0.338, 0.6271, 0.8432], ["O", 0.7774, 0.8547, 0.5783], ["O", 0.8309, 0.515, 0.5422], ["Ti", 0.734, 0.0436, 0.7003], ["O", 0.911, 0.7957, 0.8118], ["Ti", 0.4046, 0.564, 0.6415], ["O", 0.3406, 0.2717, 0.8604], ["O", 0.0347, 0.2482, 0.5323], ["O", 0.8038, 0.9644, 0.7404], ["O", 0.8494, 0.4222, 0.4672], ["O", 0.4925, 0.2973, 0.6543], ["O", 0.6139, 0.1172, 0.8111], ["O", 0.6784, 0.092, 0.893], ["Ti", 0.8226, 0.2634, 0.649], ["O", 0.1602, 0.0736, 0.555], ["O", 0.7, 0.1872, 0.618], ["Ga", 0.0808, 0.6603, 0.6978], ["O", 0.4683, 0.9592, 0.9095], ["O", 0.1059, 0.6335, 0.983], ["O", 0.3619, 0.8989, 0.6951], ["Ga", 0.3695, 0.5778, 0.8944], ["O", 0.8188, 0.027, 0.8306], ["O", 0.5317, 0.2597, 0.9317], ["O", 0.8721, 0.3595, 0.6953], ["O", 0.4244, 0.7044, 0.9203], ["O", 0.1292, 0.7046, 0.8187], ["O", 0.7232, 0.9722, 0.6527], ["Ti", 0.3317, 0.8914, 0.751], ["Ti", 0.9008, 0.5822, 0.5863], ["O", 0.9503, 0.5759, 0.6956], ["O", 0.2834, 0.6866, 0.5034], ["Ti", 0.9081, 0.8945, 0.5537], ["O", 0.374, 0.3553, 0.9735], ["O", 0.1046, 0.2892, 0.8848], ["O", 0.8538, 0.0534, 0.5642], ["Ti", 0.179, 0.2395, 0.5493], ["Ti", 0.1007, 0.7613, 0.5936], ["O", 0.6619, 0.3016, 0.858], ["O", 0.2289, 0.0244, 0.7332], ["O", 0.4606, 0.4492, 0.8956], ["Ti", 0.8238, 0.5111, 0.6795], ["O", 0.3588, 0.0154, 0.5457], ["Ti", 0.2872, 0.0252, 0.6796], ["Ti", 0.6325, 0.8069, 0.5533], ["Ti", 0.3543, 0.7228, 0.5564], ["O", 0.1106, 0.5279, 0.4838], ["O", 0.2454, 0.8353, 0.5798], ["O", 0.5838, 0.3508, 0.7326], ["O", 0.4709, 0.8056, 0.5425], ["O", 0.4927, 0.5515, 0.7669], ["O", 0.352, 0.9437, 0.4669], ["O", 0.7054, 0.554, 0.712], ["Ga", 0.9613, 0.0394, 0.864], ["O", 0.2752, 0.2074, 0.5073], ["O", 0.0155, 0.4904, 0.6034], ["O", 0.8274, 0.19, 0.7753], ["Ti", 0.7691, 0.7587, 0.952], ["Ti", 0.2391, 0.9895, 0.5931], ["O", 0.7089, 0.4597, 0.9251], ["O", 0.0824, 0.3308, 0.7227], ["O", 0.2256, 0.4044, 0.7893], ["Ti", 0.208, 0.1745, 0.8802], ["Ti", 0.5212, 0.1004, 0.7692], ["O", 0.1021, 0.7117, 0.6445], ["O", 0.8385, 0.6058, 0.9575], ["Ti", 0.105, 0.4428, 0.7584], ["O", 0.3332, 0.7353, 0.7668], ["O", 0.9876, 0.5596, 0.7791], ["Ti", 0.6286, 0.4854, 0.7532], ["O", 0.1729, 0.9935, 0.6439], ["Ti", 0.5944, 0.0224, 0.9311], ["O", 0.7418, 0.4758, 0.7931], ["Ti", 0.6011, 0.372, 0.9], ["Ti", 0.2491, 0.5268, 0.5072], ["Ti", 0.6054, 0.324, 0.6131], ["O", 0.2212, 0.8959, 0.946], ["O", 0.8126, 0.5911, 0.6292], ["O", 0.0339, 0.9047, 0.5853], ["O", 0.3651, 0.4207, 0.717], ["O", 0.2096, 0.4101, 0.5487], ["Ti", 0.1477, 0.045, 0.783], ["O", 0.8951, 0.5979, 0.8512], ["Ti", 0.8843, 0.0474, 0.778], ["Ga", 0.3768, 0.3099, 0.9171], ["O", 0.8836, 0.8147, 0.9826], ["Ga", 0.3079, 0.2813, 0.8051], ["O", 0.5942, 0.1018, 0.9809], ["O", 0.6864, 0.7937, 0.5046], ["O", 0.6387, 0.6867, 0.9802], ["O", 0.9135, 0.9022, 0.4928], ["Ga", 0.9239, 0.7634, 0.8671], ["O", 0.4134, 0.2225, 0.7672], ["O", 0.7205, 0.3875, 0.6428], ["O", 0.962, 0.9051, 0.8918], ["Ti", 0.2389, 0.0205, 0.5017], ["O", 0.8421, 0.1524, 0.69], ["O", 0.787, 0.2634, 0.5179], ["O", 0.9906, 0.4873, 0.9178], ["O", 0.3965, 0.6844, 0.6106], ["Ga", 0.8989, 0.2046, 0.5545], ["O", 0.2306, 0.9121, 0.797], ["O", 0.6913, 0.9092, 0.9503], ["Ti", 0.4975, 0.0792, 0.5473], ["Ti", 0.0111, 0.7164, 0.7829], ["O", 0.8974, 0.1813, 0.8757], ["O", 0.4515, 0.9635, 0.7732], ["Ti", 0.9442, 0.2596, 0.7386], ["O", 0.6295, 0.656, 0.5695], ["O", 0.2093, 0.1567, 0.8141], ["Ti", 0.5499, 0.5311, 0.5582], ["Ti", 0.38, 0.2023, 0.6268], ["O", 0.9625, 0.717, 0.5659], ["O", 0.5949, 0.1021, 0.7207], ["Ti", 0.4451, 0.2998, 0.7123], ["Ga", 0.1229, 0.8815, 0.9012], ["O", 0.0605, 0.7251, 0.8992], ["Ti", 0.9615, 0.3109, 0.9003], ["O", 0.4117, 0.6308, 0.693]]}, "definitions": "The barrier for holes is the channel's valence edge less the insulator's, and that for electrons is the insulator's conduction edge less the channel's. By our own rule, the glass's valence edge passes over one filled level for every 20 anions, which in oxides usually puts it 0.2 to 0.7 eV under the highest, and with nitrogen can put it further. Its conduction edge passes over up to as many empty levels that are spread over fewer than ten atoms.", "run_times": ["r²SCAN and HSE06 on the channel's crystal in our DFT code (8 atoms): 279 s on 16 vCPUs (AMD EPYC).", "melt, quench and vibrations of the glass with PET-MAD, 6 runs (116 atoms): 2,723 to 2,980 s each on 4 vCPUs (AMD EPYC).", "r²SCAN relaxation of the glass in our DFT code, 6 runs (116 atoms): 163 to 1,344 s each on 16 vCPUs (AMD EPYC).", "levels of the glass in our DFT code, once with HSE06 and twice with dielectric-dependent PBE0, 6 runs (116 atoms): 419 to 991 s each on 16 vCPUs (AMD EPYC, Intel Xeon).", "melt and quench of the insulator on the channel with PET-MAD, 10 runs (245 atoms): 1,042 to 2,178 s each on 16 vCPUs (AMD EPYC).", "r²SCAN relaxation of the stack in our DFT code, 10 runs (245 atoms): 203 to 602 s each on 16 vCPUs (AMD EPYC, Intel Xeon)."]}